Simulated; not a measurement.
{"material": "ZrO2 with In on 6.25% of the cation sites and compensating vacancies on 1.56% of the O sites, as a (111) film at 0% biaxial strain", "series": ["ZrO2 with 2 X on cation sites and 1 anion vacancy, in a cell of 32 formula units, as a (111) film at 0% strain: the element X changes", "Fluorite oxides with 2 In on cation sites and 1 anion vacancy, in a cell of 32 formula units, as a (111) film at 0% strain: the host changes", "ZrO2 with 2 In on cation sites and 1 anion vacancy, in a cell of 32 formula units, as a (111) film: the strain changes"], "method": "Plane-wave PAW DFT in our DFT code, with static nuclei, in a neutral periodic cell of 32 formula units, Zr30In2O63. Structures were searched with the learned potential PET-MAD, which also proposed the steps, and relaxed on r²SCAN+rVV10's forces at the k-point (¼, ¼, ¼). Values in r²SCAN, PBEsol and LDA are each relaxed again in that functional, on its own lattice, and HSE06's are single points on the r²SCAN+rVV10 structures. Energies, gaps and charges are taken on four k-points that include Γ, after a search for lower electronic states, which also tries spin in the main method, and in the others if the gap is narrow. A gap is between the last filled and the first empty level there, a defect's included. The smooth cutoff is centred at 570 eV, or 510 eV in HSE06. The film is a bulk cell with no surfaces, whose plane is held at this strain from the same composition's stress-free polar phase (positive is tensile). It can stretch and shear out of that plane. The polar phase's long axis is a, its polar and spacer layers alternate along b, and its polar axis is c. Space groups are those of the pure oxides. The starting state was tested for a plateau by relaxing its atoms further, towards 0.001 eV/Å, and then its cell if they moved, and any fall of over 0.5 meV per formula unit was kept. The reversed states and any minimum on a route weren't tested so. The cations are in one fixed quasi-random arrangement. Coordinations are Hoppe's effective ones, with their weighted bond lengths. The dopants' and vacancies' sites aren't searched again in the reversed state, so it can differ in energy. Uniform reversal is a climbing elastic band on which the rows of anions along c are held in step, as is the ions' net shift along a and b. The atoms are otherwise free. A barrier is its top over the starting state. That top wasn't tested for a second unstable direction, so a lower way may lie beside it. The polarisation is half the charge that a reversal moves along c, by Berry phases. Those phases, and the images' and the reversed state's energies, are at (¼, ¼, ¼). The steepest slope is the field along c at which the band's own path would run downhill throughout. Nothing is relaxed in a field, so it only estimates the intrinsic coercive field. Real films switch by nuclei and moving walls, at lower fields. The free path holds no atoms, and its barrier depends on the cell's size. It was searched with PET-MAD, on which its way between the saddles rests. The other methods have only the saddle that is highest in the main one.", "known_errors": ["The checks against measurements give mean differences, for r²SCAN+rVV10 unless another method is named. Our marks were set beforehand. A value's is in brackets, and changes between compositions or stresses have to be within 50% of their size, with 80% going the right way.", "The polarisation by the tetragonal route, against spontaneous ones inferred from Y-doped HfO2 films: 12% off on 3 values (mark 20%). This met our marks.", "That polarisation, against √3 times the remanent one of (111) HfO2 films with Ce, Y or Zr: 2.1 times as large on 5 values (mark 20%); the changes are 46% off; 2 of 2 go the right way. This missed our marks. A remanent value counts only the part of a film that is polar and switches.", "The steepest slope of a uniform reversal's energy against its polarisation, on the route where it's least, against the coercive fields along c of (111) HfO2 films with Ce, Y or Zr: 7.7 times as large on 5 values (mark 50%). This missed our marks. Films switch by nuclei and moving walls.", "Barriers have no measured values. Other dopants weren't checked, nor the effects of vacancies or strain.", "VASP's r²SCAN+rVV10 differs by 4% on 22 barriers (of 74 meV per formula unit on average).", "In undoped crystals, on 24 barriers (of 106 meV per formula unit on average), the differences from the RPA are 5% for r²SCAN+rVV10, 7% for r²SCAN, 5% for PBEsol, 9% for LDA and 12% for HSE06.", "The free path is searched twice, the second time harder, and the lower sound one is kept. ", "Our DFT code warns that the Berry phases' mesh is coarse, but 2×2×4 k-points changed 15 polarisations by 0.3% at most.", "Another quasi-random arrangement of the dopants changed 48 uniform barriers by 11% on average, and 37 meV per formula unit at most."], "starting_state": {"r²SCAN+rVV10": {"a_b_c_A": [5.276, 5.069, 5.096], "volume_per_cation_site_A3": 34.07, "by_element": {"In": {"coordination": 6.2, "bond_A": 2.186, "bader_charge_e": 2.0}, "Zr": {"coordination": 6.7, "bond_A": 2.144, "bader_charge_e": 2.69}, "O": {"coordination": 3.4, "bond_A": 2.145, "bader_charge_e": -1.34}}, "mean_anion_shifts_from_fluorite_A": {"tetragonal_along_a": 0.343, "polar_along_c": 0.267, "antipolar_along_c": 0.263}, "mean_stress_in_the_plane_GPa": 0.1}, "gap_eV": {"r²SCAN+rVV10": 3.84, "HSE06": 4.96}}, "uniform_reversal": {"by the tetragonal structure": {"motion": "The threefold oxygens go back through their fluorite sites, and the same layers end polar.", "barrier_meV_per_formula_unit": {"r²SCAN+rVV10": 29.7, "r²SCAN": 29.8, "PBEsol": 29.4, "HSE06": 29.8}, "polarisation_uC_per_cm2": {"r²SCAN+rVV10": 49.6, "r²SCAN": 47.7, "PBEsol": 50.2, "LDA": 52.0}, "steepest_slope_as_a_field_there_and_back_MV_per_cm": {"r²SCAN+rVV10": [8.0, 8.6], "r²SCAN": [7.9, 8.5], "PBEsol": [8.0, 8.4], "LDA": [7.7, 8.1]}, "reversed_state's_energy_meV_per_formula_unit": {"r²SCAN+rVV10": 0.6, "r²SCAN": 0.8, "PBEsol": 1.1, "LDA": 1.2}, "r²SCAN+rVV10": {"tetragonal_minimum": "yes", "polarisation_normal_to_the_film_uC_per_cm2": 28.9, "anions'_mean_travel_against_the_cations_A": 0.543, "effective_charge_of_an_anion_over_that_travel_e": -1.97, "images": {"charge_switched_uC_per_cm2": [0.0, 6.5, 13.1, 19.9, 37.3, 49.4, 62.0, 74.0, 79.5, 86.1, 92.7, 99.2], "energy_meV_per_formula_unit": [0.0, 5.2, 16.1, 25.2, 27.5, 20.1, 13.6, 21.3, 29.9, 27.4, 17.8, 6.1, 0.6], "largest_force_left_eV_per_A": 0.04}}, "top": {"r²SCAN+rVV10": {"a_b_c_A": [5.232, 5.088, 5.109], "angles_deg": [89.7, 90.3, 90.2], "volume_per_cation_site_A3": 34.0, "by_element": {"In": {"coordination": 5.9, "bond_A": 2.19, "bader_charge_e": 2.0}, "Zr": {"coordination": 6.4, "bond_A": 2.138, "bader_charge_e": 2.69}, "O": {"coordination": 3.2, "bond_A": 2.14, "bader_charge_e": -1.34}}, "mean_anion_shifts_from_fluorite_A": {"tetragonal_along_a": 0.294, "polar_along_c": -0.13, "antipolar_along_c": -0.097}, "mean_stress_in_the_plane_GPa": -0.3}, "gap_eV": {"r²SCAN+rVV10": 3.93, "HSE06": 5.01}}}, "with the layers changing roles": {"motion": "The spacer layers turn polar as the polar ones turn into spacers. Halfway is the Pbcn structure, or the tetragonal one where the antipolar shift vanishes.", "barrier_meV_per_formula_unit": {"r²SCAN+rVV10": 35.1, "r²SCAN": 34.5, "PBEsol": 35.3, "LDA": 33.3, "HSE06": 35.1}, "polarisation_uC_per_cm2": {"r²SCAN+rVV10": 49.6, "r²SCAN": 47.7, "PBEsol": 50.2, "LDA": 52.0}, "steepest_slope_as_a_field_there_and_back_MV_per_cm": {"r²SCAN+rVV10": [8.2, 7.7], "r²SCAN": [7.9, 7.3], "PBEsol": [8.2, 7.5], "LDA": [8.6, 7.3]}, "reversed_state's_energy_meV_per_formula_unit": {"r²SCAN+rVV10": 9.6, "r²SCAN": 9.5, "PBEsol": 10.7, "LDA": 11.8}, "antipolar_shift_near_halfway_A": {"r²SCAN+rVV10": 0.01, "r²SCAN": 0.01, "PBEsol": 0.01, "LDA": 0.01}, "r²SCAN+rVV10": {"polarisation_normal_to_the_film_uC_per_cm2": 28.9, "anions'_mean_travel_against_the_cations_A": 0.545, "effective_charge_of_an_anion_over_that_travel_e": -1.96, "images": {"charge_switched_uC_per_cm2": [0.0, 6.7, 12.9, 18.5, 25.5, 31.2, 38.3, 49.5, 63.0, 75.3, 82.9, 90.9, 99.2], "energy_meV_per_formula_unit": [0.0, 5.7, 16.1, 24.3, 28.3, 26.6, 21.1, 15.6, 25.5, 35.2, 30.3, 17.8, 9.6], "largest_force_left_eV_per_A": 0.04}}, "top": {"r²SCAN+rVV10": {"a_b_c_A": [5.244, 5.093, 5.102], "angles_deg": [89.7, 90.3, 90.0], "volume_per_cation_site_A3": 34.06, "by_element": {"In": {"coordination": 6.1, "bond_A": 2.189, "bader_charge_e": 2.01}, "Zr": {"coordination": 6.3, "bond_A": 2.136, "bader_charge_e": 2.69}, "O": {"coordination": 3.2, "bond_A": 2.139, "bader_charge_e": -1.34}}, "mean_anion_shifts_from_fluorite_A": {"tetragonal_along_a": 0.3, "polar_along_c": -0.139, "antipolar_along_c": 0.112}, "mean_stress_in_the_plane_GPa": -0.1}, "gap_eV": {"r²SCAN+rVV10": 4.05, "HSE06": 5.13}}}, "across the cation planes": {"motion": "The threefold oxygens go on through a plane of cations, by the Pbcm structure. That moves charge the opposite way to the other two routes.", "barrier_meV_per_formula_unit": {"r²SCAN+rVV10": 149.0, "r²SCAN": 158.1, "PBEsol": 150.3, "LDA": 152.1, "HSE06": 176.6}, "polarisation_uC_per_cm2": {"r²SCAN+rVV10": 67.2, "r²SCAN": 68.5, "PBEsol": 67.0, "LDA": 67.2}, "steepest_slope_as_a_field_there_and_back_MV_per_cm": {"r²SCAN+rVV10": [16.3, 14.9], "r²SCAN": [16.8, 15.6], "PBEsol": [16.6, 15.4], "LDA": [17.2, 16.1]}, "reversed_state's_energy_meV_per_formula_unit": {"r²SCAN+rVV10": 11.1, "r²SCAN": 11.0, "PBEsol": 10.9, "LDA": 12.0}, "r²SCAN+rVV10": {"polarisation_normal_to_the_film_uC_per_cm2": 39.2, "anions'_mean_travel_against_the_cations_A": 0.718, "effective_charge_of_an_anion_over_that_travel_e": -2.02, "images": {"charge_switched_uC_per_cm2": [0.0, 7.7, 18.5, 32.5, 49.5, 67.9, 85.6, 101.6, 115.8, 126.8, 134.5], "energy_meV_per_formula_unit": [0.0, 8.0, 39.6, 86.2, 130.3, 148.9, 131.8, 89.6, 45.3, 18.5, 11.1], "largest_force_left_eV_per_A": 0.07}}, "top": {"r²SCAN+rVV10": {"a_b_c_A": [5.297, 5.032, 5.053], "angles_deg": [91.0, 90.2, 90.1], "volume_per_cation_site_A3": 33.67, "by_element": {"In": {"coordination": 5.9, "bond_A": 2.168, "bader_charge_e": 2.0}, "Zr": {"coordination": 6.1, "bond_A": 2.127, "bader_charge_e": 2.67}, "O": {"coordination": 3.1, "bond_A": 2.117, "bader_charge_e": -1.34}}, "mean_anion_shifts_from_fluorite_A": {"tetragonal_along_a": 0.345, "polar_along_c": 0.623, "antipolar_along_c": 0.623}, "mean_stress_in_the_plane_GPa": 1.9}, "gap_eV": {"r²SCAN+rVV10": 3.79, "HSE06": 4.83}}}}, "easiest_uniform_route": {"r²SCAN+rVV10": "by the tetragonal structure", "r²SCAN": "by the tetragonal structure", "PBEsol": "by the tetragonal structure", "HSE06": "by the tetragonal structure"}, "lowest_free_path_found": {"search": "PET-MAD relaxed 14 paths, towards 3 reversed states. The one that was kept, by its r²SCAN+rVV10 top, began as the route by the tetragonal structure, taken as a moving front. It has 3 high summits in PET-MAD, of which r²SCAN+rVV10 refined 1.", "barrier_meV_per_formula_unit": {"r²SCAN+rVV10": 28.5, "r²SCAN": 28.9, "PBEsol": 28.0, "LDA": 23.8, "HSE06": 28.8}, "r²SCAN+rVV10": {"barrier_eV_per_cell": 0.91, "barrier_over_the_lowest_uniform_one": 0.96, "rows_of_oxygen_at_the_top": {"under a fifth of the way": 0, "on their way": 8, "over four fifths of the way": 0}}, "top": {"r²SCAN+rVV10": {"a_b_c_A": [5.23, 5.09, 5.11], "angles_deg": [89.7, 90.3, 90.2], "volume_per_cation_site_A3": 34.0, "by_element": {"In": {"coordination": 6.0, "bond_A": 2.19, "bader_charge_e": 2.0}, "Zr": {"coordination": 6.4, "bond_A": 2.139, "bader_charge_e": 2.69}, "O": {"coordination": 3.3, "bond_A": 2.142, "bader_charge_e": -1.34}}, "mean_anion_shifts_from_fluorite_A": {"tetragonal_along_a": 0.293, "polar_along_c": -0.133, "antipolar_along_c": -0.098}, "mean_stress_in_the_plane_GPa": -0.1}, "gap_eV": {"r²SCAN+rVV10": 3.94, "HSE06": 5.02}}}, "changes": {"from": "ZrO2 with In on 6.25% of the cation sites and compensating vacancies on 1.56% of the O sites, stress-free", "the barrier to uniform reversal by the tetragonal structure, in meV per formula unit": {"r²SCAN+rVV10": -0.3, "r²SCAN": -0.4, "PBEsol": -0.5, "LDA": -0.6, "HSE06": -0.5, "methods_agree_on_the_sign": "too close to tell"}, "the barrier to uniform reversal with the layers changing roles, in meV per formula unit": {"r²SCAN+rVV10": -0.3, "r²SCAN": -0.3, "PBEsol": -0.4, "LDA": -0.3, "HSE06": -0.4, "methods_agree_on_the_sign": "too close to tell"}, "the barrier to uniform reversal across the cation planes, in meV per formula unit": {"r²SCAN+rVV10": 3.5, "r²SCAN": 2.8, "PBEsol": 2.9, "LDA": 4.9, "HSE06": 2.3, "methods_agree_on_the_sign": "yes"}, "the barrier on the lowest free path found, in meV per formula unit": {"r²SCAN+rVV10": -0.4, "r²SCAN": -0.4, "PBEsol": -0.7, "LDA": -0.7, "HSE06": -0.7, "methods_agree_on_the_sign": "too close to tell"}, "the polarisation that reverses by the tetragonal structure, in μC/cm²": {"r²SCAN+rVV10": 0.1, "r²SCAN": 0.0, "PBEsol": 0.0, "LDA": 0.1, "methods_agree_on_the_sign": "too close to tell"}, "the polarisation that reverses across the cation planes, in μC/cm²": {"r²SCAN+rVV10": 0.0, "r²SCAN": 0.1, "PBEsol": 0.0, "LDA": 0.0, "methods_agree_on_the_sign": "too close to tell"}}, "r²SCAN+rVV10_structure_at_the_top_by_the_tetragonal_structure": {"cell_A": [[10.464, 0.038, 0.017], [-0.075, 10.176, 0.017], [-0.075, 0.038, 10.217]], "fractional_positions": {"In": "0.9873 0.0131 0.0172; 0.2524 0.5080 0.2698", "Zr": "0.9922 0.0075 0.5286; 0.0043 0.2461 0.2759; 0.0071 0.2500 0.7749; 0.9940 0.5048 0.0257; 0.9921 0.5026 0.5285; 0.9946 0.7387 0.2864; 0.0092 0.7481 0.7780; 0.2606 0.0068 0.2797; 0.2530 0.0045 0.7748; 0.2421 0.2443 0.0268; 0.2444 0.2527 0.5199; 0.2549 0.4977 0.7706; 0.2593 0.7404 0.0118; 0.2445 0.7455 0.5192; 0.4875 0.0028 0.0282; 0.4909 0.0036 0.5300; 0.5081 0.2448 0.2822; 0.5080 0.2467 0.7753; 0.4944 0.4987 0.0254; 0.4924 0.5023 0.5249; 0.5096 0.7431 0.2778; 0.5103 0.7418 0.7758; 0.7601 0.0014 0.2755; 0.7555 0.0027 0.7773; 0.7392 0.2421 0.0296; 0.7436 0.2456 0.5277; 0.7562 0.4987 0.2734; 0.7593 0.5033 0.7788; 0.7458 0.7472 0.0273; 0.7439 0.7482 0.5282", "O": "0.1404 0.1040 0.1450; 0.1056 0.1147 0.3955; 0.1462 0.1205 0.6441; 0.1054 0.1199 0.8908; 0.0845 0.3579 0.1247; 0.1574 0.3593 0.3764; 0.0933 0.3675 0.6318; 0.1648 0.3588 0.8779; 0.1386 0.6507 0.1476; 0.0996 0.6186 0.4053; 0.1484 0.6213 0.6487; 0.1103 0.6150 0.8972; 0.1588 0.8552 0.3569; 0.0877 0.8635 0.6281; 0.1567 0.8640 0.8898; 0.3926 0.1352 0.1524; 0.3576 0.1314 0.4046; 0.3956 0.1299 0.6545; 0.3519 0.1262 0.9028; 0.3345 0.3945 0.1220; 0.4114 0.3801 0.3871; 0.3417 0.3863 0.6312; 0.4137 0.3833 0.8795; 0.4034 0.6414 0.1363; 0.3572 0.6350 0.3941; 0.3967 0.6352 0.6423; 0.3607 0.6248 0.8893; 0.3229 0.8942 0.1237; 0.4137 0.8892 0.3769; 0.3330 0.8909 0.6251; 0.4088 0.8785 0.8823; 0.6413 0.1120 0.1496; 0.6065 0.1110 0.3993; 0.6449 0.1162 0.6484; 0.6005 0.1138 0.8997; 0.5872 0.3588 0.1321; 0.6635 0.3555 0.3772; 0.5897 0.3594 0.6274; 0.6642 0.3603 0.8794; 0.6482 0.6171 0.1480; 0.6058 0.6113 0.3974; 0.6471 0.6165 0.6492; 0.6092 0.6150 0.8988; 0.5919 0.8624 0.1291; 0.6654 0.8548 0.3752; 0.5869 0.8592 0.6286; 0.6620 0.8592 0.8801; 0.8859 0.1351 0.1488; 0.8544 0.1323 0.3969; 0.8958 0.1373 0.6449; 0.8495 0.1425 0.8910; 0.8357 0.3881 0.1254; 0.9108 0.3884 0.3796; 0.8385 0.3898 0.6298; 0.9178 0.3976 0.8742; 0.8944 0.6244 0.1525; 0.8531 0.6329 0.3982; 0.8970 0.6357 0.6491; 0.8580 0.6363 0.9011; 0.8653 0.8757 0.1381; 0.9111 0.8879 0.3861; 0.8348 0.8936 0.6276; 0.9085 0.8901 0.8741"}}, "run_times": ["tighter r²SCAN+rVV10 relaxations of the phases in our DFT code, 6 runs (95 atoms): 45 to 117 s each on 8 vCPUs (AMD EPYC, AMD EPYC 9755, Intel Xeon).", "one route's r²SCAN+rVV10 relaxations and elastic bands in our DFT code, with starts and steps from PET-MAD, 3 runs (95 atoms): 706 to 1,072 s each on 8 vCPUs (AMD EPYC 9755).", "a search for paths with PET-MAD, and its r²SCAN+rVV10 saddles in our DFT code, 2 runs (95 atoms): 1,272 to 1,753 s each on 16 vCPUs (AMD EPYC 9755, Intel Xeon 6975P-C).", "r²SCAN+rVV10 single points in our DFT code, with a search for lower electronic states and Bader charges (95 atoms): 1,144 s on 8 vCPUs (AMD EPYC).", "the phases, bands and saddle relaxed again in r²SCAN, in our DFT code, with steps from PET-MAD, 2 runs (95 atoms): 80 to 1,665 s each on 8 vCPUs (AMD EPYC, AMD EPYC 9755).", "tighter r²SCAN relaxations of the phases in our DFT code, 2 runs (95 atoms): 35 to 216 s each on 8 vCPUs (AMD EPYC, AMD EPYC 9755).", "r²SCAN single points in our DFT code, with a search for lower electronic states (95 atoms): 420 s on 8 vCPUs (AMD EPYC).", "the phases, bands and saddle relaxed again in PBEsol, in our DFT code, with steps from PET-MAD, 2 runs (95 atoms): 57 to 1,163 s each on 8 vCPUs (AMD EPYC, AMD EPYC 9755).", "tighter PBEsol relaxations of the phases in our DFT code, 2 runs (95 atoms): 29 to 193 s each on 8 vCPUs (AMD EPYC, AMD EPYC 9755).", "PBEsol single points in our DFT code, with a search for lower electronic states (95 atoms): 119 s on 8 vCPUs (AMD EPYC).", "the phases, bands and saddle relaxed again in LDA, in our DFT code, with steps from PET-MAD, 2 runs (95 atoms): 61 to 1,227 s each on 8 vCPUs (AMD EPYC, AMD EPYC 9755).", "tighter LDA relaxations of the phases in our DFT code, 2 runs (95 atoms): 28 to 110 s each on 8 vCPUs (AMD EPYC, AMD EPYC 9755).", "LDA single points in our DFT code, with a search for lower electronic states (95 atoms): 105 s on 8 vCPUs (AMD EPYC).", "HSE06 single points in our DFT code, with a search for lower electronic states, 2 runs (95 atoms): 53 to 58 s each on one H100.", "r²SCAN+rVV10 single points in our DFT code, with a search for lower electronic states and Berry phases (95 atoms): 1,826 s on 8 vCPUs (AMD EPYC 9755).", "r²SCAN single points in our DFT code, with a search for lower electronic states and Berry phases (95 atoms): 1,776 s on 8 vCPUs (AMD EPYC 9755).", "PBEsol single points in our DFT code, with a search for lower electronic states and Berry phases (95 atoms): 472 s on 8 vCPUs (AMD EPYC 9755).", "LDA single points in our DFT code, with a search for lower electronic states and Berry phases (95 atoms): 459 s on 8 vCPUs (AMD EPYC 9755)."]}